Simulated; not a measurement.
{"formula": "Na2Ba2UO2S4", "space_group": "P-1", "property": "point defect", "of": {"defect": "Nb on U's site"}, "method": {"name": "r²SCAN supercell at one k-point, searched from several starting structures in PBEsol, relaxed in VASP, given its energies by single points in our DFT code, corrected for its size, and set against HSE06's band edges", "program": "VASP 6.6.1 for the supercells' structures, with our DFT code for their energies, our DFT code for the band edges and the permittivity, and pydefect 0.10.1 for the correction", "known_error": "Twenty-four acceptors' levels were 0.26 eV from measured ones on average, and mostly too deep; formation energies were 0.5 eV off for Schottky and Frenkel pairs, nearly all in halides, and a like calculation of neutral oxygen vacancies was 0.8 eV off. All those tests but the oxygen vacancies' had VASP's energies for the supercells, and not our DFT code's. The cells weren't relaxed again in our DFT code, which would usually change the energies only slightly."}, "notes": ["Charges from +3 to −1 were calculated, in a supercell of 55 atoms whose images lie 10.6 Å apart. There, at one mean-value k-point, away from Γ, VASP relaxed 16 defect structures with PBEsol, and then, with r²SCAN, the best at each charge that the defect held. A relaxation stops, often at its first step in the second functional, once it is predicted to gain under 4 meV more in the first or 8 meV in the second, and that gain is counted. One that runs out of steps may have up to 50 meV left. The size correction (after Kumagai and Oba) uses a static permittivity of 10.6 to 15.3 by axis.", "This Nb has no valence electron left to give once the defect's charge is −1, so at +1 the further holes are on the host's atoms. Only the nearest neighbours are listed, so longer bonds may be left out. HSE06 often makes so wide a gap too narrow, by a few tenths of an eV or, in the widest, by over 2 eV, so levels may lie further from one edge or both than is given, and one just inside the true gap may be missed. The edges' error also passes into the formation energies of charged states, and of those with a shallow or localised carrier.", "The remaining notes are on the crystal's structure and ground state.", "The gap in r²SCAN is typically 20 to 30% too narrow, by our tests."], "caution": "Some of these results are doubtful; see the notes after them.", "structure": {"cell": {"a": 6.394, "b": 6.744, "c": 6.793, "alpha": 81.21, "beta": 67.13, "gamma": 72.77}, "sites": [["Na", "2i", 0.1291, 0.4063, 0.2104], ["Ba", "2i", 0.4187, 0.8095, 0.3247], ["U", "1a", 0, 0, 0], ["O", "2i", 0.2353, 0.0845, 0.0445], ["S", "2i", 0.1016, 0.1988, 0.6177], ["S", "2i", 0.319, 0.6576, 0.8196]], "relaxed_in": "r²SCAN", "starting_structure": "a measured one from the Crystallography Open Database"}, "values": {"host_band_gap_eV": 2.56, "stable_charges": [1, -1], "further_charges_may_be_stable": true, "transition_levels": [{"charges": "+1/-1", "above_valence_band_eV": 1.03, "below_conduction_band_eV": 1.53}], "formation_energy_with_fermi_level_at_valence_band_top_eV": {"+1": null, "-1": 2.33}, "formation_energy_with_fermi_level_in_mid_gap_eV": 1.05, "growth_for_these_energies": {"favours_the_defect": "most", "chemical_potentials_from_elements_at_0_K_eV": {"Nb": -4.39, "U": -6.88}, "in_equilibrium_with": ["solid BaS from the Materials Project", "solid BaS₂ from the Materials Project", "solid Na₂S₂ from the Materials Project", "solid NaNbO₃ from the Materials Project", "solid Na₃NbS₄ from the Materials Project"]}}, "ground_state": {"method": "r²SCAN", "program": "our DFT code", "energy_above_hull_meV_per_atom": 0, "magnetic_order": "none"}, "notes_on_the_results": {"notes": ["Those differ slightly, which adds to the error of any difference between the runs, and can by itself fail a check.", "Aligned by the mean electrostatic potential, HSE06's valence-band top lies 0.34 eV below r²SCAN's, and its conduction-band bottom 0.79 eV above r²SCAN's, whose gap is 1.42 eV with the supercell's settings. These values leave out spin–orbit coupling, which narrows the ground state's gap by 0.07 eV. Unless it is said below, a deep level stays put while those edges move, so its depth changes by that edge's shift.", "The formation energies and levels are from single points in our DFT code with r²SCAN, at the same k-point, on the structures that VASP relaxed: the perfect cell's and the defect's at charges of +3, +2, +1, 0 and −1, and also as the trapped hole distorts it. The elements' energies are our DFT code's too, as the chemical potentials are. The structures, the spins, the orbitals that decide which states count and the relaxation that follows a capture are VASP's. So are r²SCAN's own gap and band edges above.", "The level (+1/−1) takes more than one electron at once, but there the charge 0 lies 0.06 eV higher with its hole self-trapped (and its self-interaction taken out), so near that a negative U isn't shown.", "At a charge of −1, it has 2 O at 1.94 Å and 4 S at 2.58 Å, where U had 2 O at 1.90 Å and 4 S at 2.67 Å. At a charge of +1, it has 2 O at 1.94 Å and 4 S at 2.38 to 2.69 Å, where U had 2 O at 1.90 Å and 4 S at 2.67 Å, and lies 0.5 Å off the site, and one S atom has moved 1.0 Å off its site, and two S have formed a bond of 2.10 Å.", "The following capture's numbers are only for information, and aren't settled, since one of its two states is never stable. At a charge of 0 the defect can capture an electron from the conduction-band bottom, which frees 1.59 eV. The atoms then move, by 4.2 amu^½ Å in mass-weighted distance, and give 0.68 eV to phonons, so the emission peaks at 0.91 eV. Of that relaxation, 0.22 eV is the correction for the cell's size, mostly for the ions' polarisation beyond it. The motion and its forces are only those within the cell. By the forces that set off that motion, the phonons' mean energy is 28 meV, and so the Huang–Rhys factor is 24. That makes the band 0.33 eV wide at half its height in the cold, and 0.46 eV at 300 K. The two states' parabolas cross 0.30 eV up, which is the classical barrier to capture without light. Any error in HSE06's gap passes into these energies. This capture is at the level (0/−1), 0.97 eV above the valence-band top and 1.59 eV below the conduction-band bottom. That isn't among the levels above, since the state at a charge of 0 misses being stable by 0.06 eV where it comes nearest. In that state the hole traps itself. 67% of its orbital is on one S, with 12% on one O nearby. The S's bond to Nb, of 2.58 Å, lengthens by 0.24 Å, its 3 bonds to Na, of 2.92 to 3.35 Å, change by between −0.06 and +0.45 Å, and its 3 bonds to Ba, of 3.22 to 3.87 Å, lengthen by between 0.04 and 0.16 Å. The S moves 0.20 Å relative to those neighbours.", "Where Nb has a partly filled d or f shell, its levels are less sure, since r²SCAN misplaces such a shell. Much of the conduction-band bottom lies on U, whose 5f levels r²SCAN misplaces, so the defect's levels are less sure than usual.", "With the Fermi level at the valence-band top, the formation energy is 1.36 eV at a charge of 0. By these runs that charge is never stable.", "O₂ is taken as no richer than at 1000 K and 1 bar, and all else is at 0 K. With the Fermi level less than 0.23 eV below the conduction-band bottom its energy is below zero, so it would form until it had pushed the Fermi level back.", "With two or more holes, this defect may have a lower structure than the search found, since two O atoms can then bond, and not every pair was tried. So the values that this is likeliest to change aren't given, and the others are for the structures that were found."]}, "run_times": {"this_property": ["Our DFT code, r²SCAN single point (11 atoms, 36 k-points): 7 s on 4 vCPUs (AMD EPYC).", "Our DFT code, HSE06 single point with band energies (11 atoms, 75 k-points, bands at 4 k-points): 3.0 min on 32 vCPUs (AMD EPYC).", "Our DFT code, r²SCAN single point with band energies (11 atoms, 80 k-points, bands at 4 k-points): 20 s on 4 vCPUs (AMD EPYC).", "Our DFT code, r²SCAN DFPT Γ-point phonons, permittivity and Born charges with their ground state (11 atoms, 120 k-points, 288-point k-mesh for the field's response in a reduced basis, 8×8×8 k-mesh for the sum of the electric susceptibility): 7.3 min on 16 vCPUs (AMD EPYC).", "pydefect, finite-size charge corrections, 22 runs: 2 to 3 s each on 4 vCPUs, summing to 46 s.", "Our DFT code, r²SCAN single point, 7 runs (55 atoms, 1 k-point): from 57 s to 2.8 min (both of those: charged cell) on 4 vCPUs (Intel Xeon), summing to 11 min.", "Our DFT code, r²SCAN single point with band energies (11 atoms, 80 k-points, bands at 15 k-points): 42 s on 4 vCPUs (Intel Xeon).", "Its runs, timed or not, include those on the perfect crystal, and any on an element, but not those behind its hull of competing phases."]}}